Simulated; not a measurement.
{"formula": "Ba4Al3Si5", "space_group": "P-6m2", "property": "Bader charges", "method": {"name": "r²SCAN, with Bader's analysis of the density", "program": "our DFT code", "known_error": "In our tests on over 100 crystals, our DFT code's and VASP's mean charges of an element differed by 0.01 e in the median, and by about 0.3 e at most, in perchlorates, where our DFT code's match a calculation with all the electrons."}, "notes": ["Sites are numbered by element in the order of the structure's list, and are given only where an element's atoms differ by 0.05 e or more.", "A Bader charge is not an oxidation state: in a salt it's usually smaller, and in an alloy it also counts how the atoms share the space.", "Our own script averages the atoms' charges, and gives any maximum of the density on a bond between two like atoms of a non-metal or metalloid to those atoms.", "Electrons between the atoms, as in an electride, count as an atom's unless the density has a maximum there."], "structure": {"cell": {"a": 4.276, "c": 20.656}, "sites": [["Ba", "2g", 0, 0, 0.1264], ["Ba", "2g", 0, 0, 0.3815], ["Al", "1c", "1/3", "2/3", 0], ["Al", "2i", "2/3", "1/3", 0.2519], ["Si", "1d", "1/3", "2/3", 0.5], ["Si", "1e", "2/3", "1/3", 0], ["Si", "1f", "2/3", "1/3", 0.5], ["Si", "2h", "1/3", "2/3", 0.2525]], "relaxed_in": "r²SCAN", "starting_structure": "a calculated one, made by putting other elements into a structure from the Materials Project or the Crystallography Open Database and relaxing it with the learned potential PET-OMat"}, "values": {"mean_charges_e": {"Ba": 1.16, "Al": 1.21, "Si": -1.65}, "charges_of_unlike_sites_e": {"Si1": -0.63, "Si2": -2.34, "Si3": -0.64, "Si4": -2.33}, "mean_basin_volumes_Å3": {"Ba": 28.9, "Al": 15.0, "Si": 33.3}}, "ground_state": {"method": "r²SCAN", "program": "our DFT code", "energy_above_hull_meV_per_atom": 11, "magnetic_order": "none"}, "run_times": {"this_property": ["Our DFT code, r²SCAN single point with Bader charges (12 atoms, 432 k-points): 27 s on 4 vCPUs (AMD EPYC)."]}}